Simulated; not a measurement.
{"formula": "Li2HgCdI6", "space_group": "R3", "property": "relaxed structure and formation energy", "method": {"name": "r²SCAN+rVV10", "program": "our DFT code"}, "notes": ["A learned potential took the relaxation's first steps, and DFT finished it. No distortion of lower symmetry was looked for, except any that an order of spins or orbitals brings, so the crystal may be unstable against one.", "The values with spin–orbit coupling rest on a further run, with no atom moved. All the others leave it out. In our tests on six compounds, our DFT code and VASP differed by 0.01 eV per atom on average in the coupling's effect on the formation energy.", "The hull is built from a list of measured and predicted phases of these elements, in the same method. Most of those were relaxed by a learned potential and then loosely by DFT, which in a few left the potential's cell as it was.", "A label such as Li1 counts that element's sites, in the structure's order.", "The formation energy is relative to bcc Li, solid Hg, hcp Cd and solid I₂.", "Our list of phases has no other structure of this formula, so none was compared.", "The gap of a halide in r²SCAN+rVV10 is typically 25 to 35% too narrow, by our tests.", "With spin–orbit coupling a gap in r²SCAN+rVV10 is usually too narrow, so it needn't be nearer the real one than the gap without."], "structure": {"cell": {"a": 7.502, "c": 20.522}, "sites": [["Li", "3a", 0, 0, 0], ["Li", "3a", 0, 0, 0.4687], ["Hg", "3a", 0, 0, 0.223], ["Cd", "3a", 0, 0, 0.7868], ["I", "9b", 0.0161, 0.6752, 0.0631], ["I", "9b", 0.0368, 0.3424, 0.5631]], "relaxed_in": "r²SCAN+rVV10", "before_relaxation": {"source": "a calculated one from the Alexandria database", "space_group": "R3", "cell": {"a": 7.626, "c": 21.267}, "sites": [["Li", "3a", 0, 0, 0], ["Li", "3a", 0, 0, 0.4655], ["Hg", "3a", 0, 0, 0.2215], ["Cd", "3a", 0, 0, 0.7814], ["I", "9b", 0.0169, 0.6745, 0.0616], ["I", "9b", 0.0384, 0.348, 0.5591]]}}, "values": {"formation_energy_eV_per_atom": -0.827, "energy_above_hull_meV_per_atom": 32, "cohesive_energy_eV_per_atom": 2.23, "band_gap_eV": 2.13, "gap_is_direct": true, "least_direct_gap_eV": 2.13, "density_g_per_cm3": 5.42, "volume_Å3_per_atom": 33.34, "magnetic_order": "none", "formation_energy_with_spin_orbit_eV_per_atom": -0.817, "band_gap_with_spin_orbit_eV": 1.85, "least_direct_gap_with_spin_orbit_eV": 1.85, "dimensions_of_bonding": 3, "is_polar": true, "nearest_neighbours_Å": {"Hg–I": 2.75, "Li–I": 2.82, "Cd–I": 2.84}, "neighbours": {"Li1": "6 I (3 at 2.82 and 3 at 3.16 Å) [LiI₆ octahedron, uneven bonds, angles 80 to 100°]", "Li2": "6 I (3 at 2.83 and 3 at 3.12 Å) [LiI₆ octahedron, uneven bonds, angles 85 to 95°]", "Hg": "3 I at 2.75 Å [HgI₃ trigonal plane]", "Cd": "6 I (3 at 2.84 and 3 at 3.24 Å) [CdI₆ octahedron, uneven bonds, angles 77 to 104°]", "I1": "2 Li at 2.82 and 2.83 Å and 1 Cd at 2.84 Å", "I2": "1 Hg at 2.75 Å, 2 Li at 3.12 and 3.16 Å and 1 Cd at 3.24 Å"}, "lowest_mixture_of_other_formulas": [{"formula": "LiI", "space_group": "Fm-3m", "share_of_atoms": 0.4, "formation_energy_eV_per_atom": -1.365, "structure_is_from": "the Materials Project"}, {"formula": "CdI2", "space_group": "P6_3mc", "share_of_atoms": 0.3, "formation_energy_eV_per_atom": -0.71, "structure_is_from": "the Materials Project"}, {"formula": "HgI2", "space_group": "Cmc2_1", "share_of_atoms": 0.3, "formation_energy_eV_per_atom": -0.332, "structure_is_from": "the Materials Project"}], "energy_above_that_mixture_meV_per_atom": 32}, "notes_on_the_results": {"notes": ["Through its 6 I, Li1 shares a face with 1 Cd, and corners with 6 Li (Li–I–Li 131 to 142°), 3 Hg and 3 Cd. Through its 6 I, Li2 shares edges with 3 Cd, and corners with 6 Li (Li–I–Li 131 to 142°) and 3 Hg. Through its 3 I, Hg shares corners with 6 Li and 3 Cd. Through its 6 I, Cd shares a face with 1 Li, edges with 3 Li, and corners with 3 Li and 3 Hg.", "No moments survive from a start with parallel spins.", "The band gap is direct, at Γ."], "on_the_method": {"known_error": "On compounds with a large volume per atom in our tests, it missed measured formation enthalpies by 0.06 eV per atom and volumes by 1.7% on average. Its competing phases and elements may have used any of our builds. Put on one zero, their energies agreed within 0.13 meV per atom in nine of ten, but about one magnetic run in fifty ended in another state."}}, "run_times": {"relaxation_and_ground_state": ["The learned potential PET-MAD, first guess at the structure, which DFT may not use (10 atoms): 7 s on 4 vCPUs (AMD EPYC).", "Our DFT code, r²SCAN+rVV10 single point, 2 runs (10 atoms): 11 s (25 k-points) and 23 s (3×3×3 k-mesh, spin-polarised) on 4 vCPUs (Intel Xeon).", "Our DFT code, r²SCAN+rVV10 relaxation (10 atoms, 3×3×3 k-mesh, 8 steps): 40 s on 4 vCPUs (Intel Xeon).", "Our DFT code, r²SCAN+rVV10 relaxation (10 atoms, 5×5×5 k-mesh, 2 steps): 12 s on 16 vCPUs (Intel Xeon).", "Our DFT code, r²SCAN+rVV10 single point with band energies (10 atoms, 3×3×3 k-mesh, bands at 50 k-points): 16 s on 16 vCPUs (Intel Xeon).", "Our DFT code, r²SCAN+rVV10 single point with band energies (10 atoms, 3×3×3 k-mesh, bands at 3 k-points): 14 s on 4 vCPUs (Intel Xeon).", "Our DFT code, r²SCAN+rVV10+SOC single point with band energies, 2 runs (10 atoms, 25 k-points): 16 s (with a search for the band edges over many further k-points) and 22 s (bands at 9 k-points) on 16 vCPUs (Intel Xeon).", "Together these used 24 vCPU-minutes."]}}